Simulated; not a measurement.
{"series": "A surface atom takes its neighbour's end group and leaves with two (the surface: Si₀.₅Ge₀.₅(100)-(2×1), with one X on each dimer atom; the site: atom 50, (*Si)₂(*SiX)GeX; the atom's end groups: X; the atom's bonds to the solid: 3; the group that moves: X)", "what_changes": "the halogen X", "about": "These values are gathered from the members' own records, and the series may have further members that aren't given here. A pair of members is compared in the methods that have both. The methods disagree on it if two put it in opposite orders, each by more than any stated margin, and it's otherwise too close to tell if one is within that margin. Signs are counted likewise. A percentage is null where the mean size is within the margin. Agreement between methods doesn't show that they're right.", "quantities": [{"quantity": "the reaction energy, in eV", "methods_and_checks": ["Plane-wave PAW DFT on slabs in the DFT code, with no zero-point terms. A learned potential proposed the structures, r²SCAN+rVV10 converged them, and any other method is a single point on those. Against seven measured activation energies of eliminations from silanes, halodisilanes and germanes in the gas, r²SCAN+rVV10 with zero-point terms was off by 0.18 eV on average (8%), and missed our mark on the changes between like reactions (0.28 eV off, or about 100% of their mean size). On those molecules ωB97M-V (7%) and CCSD(T) (5%) met our marks. Taking SiF₂, SiCl₂, GeCl₂ or GeBr₂ out of a whole dimer on a perfect (100) terrace needed about twice the energy that their measured desorption temperatures imply (2.1 eV or 93% more, for an assumed prefactor of 10¹⁴ per second), which missed our mark, so a real face probably loses them by another route. RPBE has no dispersion term, so can put a state that dispersion binds, as it does a large adsorbed molecule, far too high. The methods' agreement is therefore also counted without it."], "members": [{"member": "F", "note": "Its own record lists a doubt. It's to the lowest product found.", "r²SCAN+rVV10": 4.88, "HSE06-D3(BJ)": 4.89, "rev-vdW-DF2": 3.92, "RPBE": 3.44}, {"member": "Cl", "note": "Its own record lists a doubt. It's to the lowest product found.", "r²SCAN+rVV10": 5.08, "HSE06-D3(BJ)": 5.26, "rev-vdW-DF2": 4.16, "RPBE": 3.32}], "agreement": {"margin": 0.03, "all methods but RPBE": {"on_each_member's_sign": {"agree": 2, "disagree": 0}, "on_each_pair's_order": {"agree": 1, "disagree": 0}}, "all methods": {"on_each_member's_sign": {"agree": 2, "disagree": 0}, "on_each_pair's_order": {"agree": 0, "disagree": 1}}, "HSE06-D3(BJ) against r²SCAN+rVV10": {"on_each_member's_sign": {"agree": 2, "disagree": 0}, "on_each_pair's_order": {"agree": 1, "disagree": 0}, "mean_difference": 0.095, "mean_absolute_difference_as_percent_of_the_mean_size": 1.9, "mean_absolute_difference_in_changes_between_members_as_percent_of_their_mean_size": 85.0}, "rev-vdW-DF2 against r²SCAN+rVV10": {"on_each_member's_sign": {"agree": 2, "disagree": 0}, "on_each_pair's_order": {"agree": 1, "disagree": 0}, "mean_difference": -0.94, "mean_absolute_difference_as_percent_of_the_mean_size": 18.9, "mean_absolute_difference_in_changes_between_members_as_percent_of_their_mean_size": 20.0}, "RPBE against r²SCAN+rVV10": {"on_each_member's_sign": {"agree": 2, "disagree": 0}, "on_each_pair's_order": {"agree": 0, "disagree": 1}, "mean_difference": -1.6, "mean_absolute_difference_as_percent_of_the_mean_size": 32.1, "mean_absolute_difference_in_changes_between_members_as_percent_of_their_mean_size": 160.0}}}]}